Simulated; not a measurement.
{"formula": "CuInZrSe3", "space_group": "Cmcm", "property": "Seebeck coefficient against doping and temperature", "of": {"carriers": "holes"}, "method": {"name": "Boltzmann equation at a constant relaxation time, on HSE06's bands with spin–orbit coupling, as our own script fitted them to its levels and r²SCAN's", "program": "The DFT code and BoltzTraP2 26.3.1", "known_error": "In our tests on 16 doped crystals with gaps under 1 eV in r²SCAN, it missed 66 measured coefficients by 20 μV/K in the median, and nine in ten by under 70."}, "notes": ["BoltzTraP2 interpolated the bands from 358 k-points that symmetry leaves distinct, and misses further points near the edges by about 1 meV.", "Each mass is that of one parabolic band with as many holes and the same conductivity or Seebeck coefficient. Those are of the holes alone, and count the undoped crystal's own among them.", "The values without an axis are for grains of all orientations side by side.", "While one sign of carrier conducts, the coefficient depends on how the relaxation time changes with energy, and not on its length. The second set of values has scattering in proportion to the density of states, which in doped crystals missed measurements by more, nearly always falling short, and sometimes had the wrong sign.", "The highest power factor is sought among the dopings of 10¹⁷ to 10²¹ per cm³ that give the coefficient the carriers' own sign, and leave the Fermi level within 0.5 eV of the gap.", "Doping only moves the Fermi level in the static crystal's bands, which is crude at 10²¹ per cm³. Phonon drag and polarons are left out, and whether the crystal can be so doped or so heated isn't calculated.", "The remaining notes are on the crystal's structure and ground state.", "r²SCAN puts Cu's and Ag's filled d levels too high, so such a compound's gap is typically 0.6 to 1.1 eV too narrow, and can close."], "caution": "Some of these results are doubtful; see the notes after them.", "values": {"net_doping_per_cm3": [1e+18, 1e+19, 1e+20, 1e+21], "seebeck_coefficient_microvolt_per_K": {"300 K": [496, 299, 120, 34], "600 K": [576, 382, 193, 66], "900 K": [223, 419, 245, 96]}, "seebeck_coefficient_with_scattering_by_density_of_states_microvolt_per_K": {"300 K": [454, 260, 88, -3], "600 K": [528, 333, 142, 9], "900 K": [351, 368, 182, 33]}, "seebeck_coefficient_by_axis_microvolt_per_K": {"a": {"300 K": [517, 320, 134, 55], "600 K": [591, 411, 222, 97], "900 K": [-162, 412, 286, 130]}, "b": {"300 K": [517, 320, 134, 14], "600 K": [590, 392, 196, 40], "900 K": [520, 429, 236, 68]}, "c": {"300 K": [477, 280, 103, 33], "600 K": [558, 362, 174, 60], "900 K": [496, 414, 228, 85]}}, "conductivity_over_relaxation_time_1e18_per_ohm_m_s": {"300 K": [0.055, 0.55, 5.6, 41], "600 K": [0.054, 0.54, 5.3, 39], "900 K": [0.13, 0.51, 4.8, 37]}, "conductivity_over_relaxation_time_by_axis_1e18_per_ohm_m_s": {"a": {"300 K": [0.028, 0.28, 3.3, 41], "600 K": [0.034, 0.33, 3.5, 40], "900 K": [0.17, 0.39, 3.7, 40]}, "b": {"300 K": [0.049, 0.5, 5.8, 39], "600 K": [0.055, 0.55, 5.7, 36], "900 K": [0.1, 0.52, 5.0, 33]}, "c": {"300 K": [0.088, 0.87, 7.8, 43], "600 K": [0.074, 0.73, 6.8, 41], "900 K": [0.13, 0.62, 5.8, 38]}}, "undoped_seebeck_coefficient_microvolt_per_K": {"600 K": 68, "900 K": 45}, "undoped_seebeck_coefficient_with_scattering_by_density_of_states_microvolt_per_K": {"600 K": 376, "900 K": 252}, "undoped_seebeck_coefficient_by_axis_microvolt_per_K": {"a": {"600 K": -512, "900 K": -340}, "b": {"600 K": 692, "900 K": 501}, "c": {"600 K": 626, "900 K": 468}}, "undoped_conductivity_over_relaxation_time_1e18_per_ohm_m_s": {"600 K": 0.0053, "900 K": 0.12}, "undoped_conductivity_over_relaxation_time_by_axis_1e18_per_ohm_m_s": {"a": {"600 K": 0.008, "900 K": 0.19}, "b": {"600 K": 0.0033, "900 K": 0.076}, "c": {"600 K": 0.0046, "900 K": 0.093}}, "undoped_carriers_of_each_sign_per_cm3": {"600 K": 5.5e+16, "900 K": 1.4e+18}, "fermi_level_below_the_valence_band_top_eV": {"300 K": [-0.08, -0.02, 0.07, 0.31], "600 K": [-0.22, -0.1, 0.04, 0.3], "900 K": [-0.33, -0.2, -0.01, 0.28]}, "conductivity_mass_in_electron_masses": {"300 K": [0.51, 0.51, 0.5, 0.68], "600 K": [0.52, 0.52, 0.53, 0.72], "900 K": [0.57, 0.57, 0.58, 0.76]}, "seebeck_mass_in_electron_masses": {"300 K": [1.0, 1.0, 0.97, 1.1], "600 K": [0.98, 0.98, 0.97, 1.1], "900 K": [1.0, 1.0, 1.0, 1.1]}, "highest_power_factor_over_relaxation_time_1e10_W_per_m_K2_s": {"300 K": 8.2, "600 K": 21, "900 K": 37}, "doping_at_that_power_factor_per_cm3": {"300 K": 8e+19, "600 K": 2e+20, "900 K": 4e+20}, "seebeck_coefficient_at_that_power_factor_microvolt_per_K": {"300 K": 138, "600 K": 140, "900 K": 141}, "gap_of_these_bands_eV": 0.78}, "structure": {"cell": {"a": 3.845, "b": 14.425, "c": 10.137}, "sites": [["Cu", "4c", 0, 0.4647, 0.25], ["In", "4c", 0, 0.749, 0.25], ["Zr", "4a", 0, 0, 0], ["Se", "4c", 0, 0.0691, 0.25], ["Se", "8f", 0, 0.3716, 0.0532]], "relaxed_in": "r²SCAN", "starting_structure": "a calculated one from the Alexandria database"}, "ground_state": {"method": "r²SCAN", "program": "dft", "energy_above_hull_meV_per_atom": 51, "magnetic_order": "none"}, "notes_on_the_results": {"notes": ["The bands are r²SCAN's, corrected by a fit to HSE06's own levels at 51 k-points. Near the edges the fit misses a point that is left out of it by about 10 meV, on average.", "The bands have a gap of 0.78 eV, against a gap of 0.43 eV in r²SCAN with spin–orbit coupling. HSE06 was made self-consistent on a thin k-mesh, which can widen a narrow gap by about 0.05 eV.", "Within 0.3 eV of their top, the valence bands have maxima at the zone-boundary point k = (0, 1, 0) (one valley), at Γ (one valley, 0.01 eV lower), at the zone-boundary point k = (0, 1, 0) (one valley, 0.24 eV lower) and at a point near k = (0, 0.19, 0) (2 valleys, 0.25 eV lower). Here k is in the reciprocal axes of the conventional cell. Near the valence band's top the fit misses one of HSE06's own levels by 48 meV, so a valley there may be only the fit's, and the holes' masses and coefficients may be well off. Valleys with a barrier of under 15 meV between them count as one.", "The undoped crystal's own electrons and holes change the coefficient by 10 μV/K or more up to 10¹⁹ per cm³ at 900 K, and the second set's often at heavier doping and lower temperature too. Those values hang on the gap, and on giving electrons and holes the same relaxation time.", "The undoped values hang on the gap, and the coefficient above all on the assumption that electrons and holes have the same relaxation time. At 600 K they hold only for a perfect crystal, since a real one's defects can outnumber so few carriers. At 300 K the gap is too wide for the sums to give them."]}, "run_times": {"this_property": ["r²SCAN+SOC single point with band energies, 11 runs (12 atoms, 80 k-points): from 15 s (bands at 7 k-points) to 1.8 min (bands at 61 k-points) on 16 vCPUs, summing to 8.7 min.", "Gaussian-process model of a hybrid's correction to the bands, 4 runs: 1 to 2 s each on 4 vCPUs (AMD EPYC), summing to 7 s.", "HSE06+SOC single point with band energies, 6 runs (12 atoms, 20 k-points, light settings): from 85 s to 1.9 min (both of those: bands at 9 k-points) on 32 vCPUs (Intel Xeon), summing to 9.5 min.", "BoltzTraP2, band interpolation and Boltzmann transport (12 atoms, 9 bands, 358 irreducible k-points): 9 s on 4 vCPUs (AMD EPYC).", "BoltzTraP2, band interpolation and search for valleys (12 atoms, 9 bands, 358 irreducible k-points): 8 s on 4 vCPUs (AMD EPYC).", "Together these used 7.4 vCPU-hours."]}}